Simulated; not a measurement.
{"subject": "Diffusion of one Fe adatom on V(110)", "series": ["Adatoms on V(110), in which the adatom changes", "Fe adatoms on metals' bcc (110) faces, in which the substrate's metal changes"], "substrate": "The cell has V₆₄ and one adatom, in 10.25 × 10.25 Å at 109°, and is 21.7 Å high. It was cut from the bcc crystal (a = 2.959 Å in PBEsol), with close-packed rows along x, and its lowest 32 atoms are held. The clean slab was relaxed in each semilocal method, also from one random shake, which found nothing lower by over 0.02 eV. No other reconstruction was tried, whatever the real face does.", "method": {"PBEsol": "Plane-wave PAW in the DFT code, with a cutoff of 420 eV (the middle of a smooth one), 3 × 3 k-points centred on Γ, Gaussian smearing of 0.15 eV extrapolated to zero, and a dipole correction. Spin is collinear, with a free moment. Each site and saddle is converged to 0.03 eV/Å on DFT's own forces, and each saddle's DFT curvature along its path is negative or nearly zero, unless a doubt says otherwise. Forces had an SCF tolerance of 1e-6 eV an atom, which is looser than the default. Each energy had the default, and the program's search for lower electronic states. In a magnetic slab that search keeps the order of the slab's moments.", "r²SCAN+rVV10": "Converged in the same way at its own lattice constant (+0.6%), with a cutoff of 510 eV. Its points began at PBEsol's, and it had no search of its own for other sites or paths.", "RPBE": "Converged in the same way at its own lattice constant (+2.1%), with a cutoff of 420 eV. Its points began at PBEsol's, and it had no search of its own for other sites or paths.", "search": "The learned potential PET-OMat-S v1.0.0, corrected to this case's 12 PBEsol points, proposed the structures. From 6 unlike places it found 1 site and traced 2 paths between sites, and 6 exchanges with one surface atom, of which DFT followed the lowest if it came within about 0.6 eV of the hops. Every energy here is DFT's, but which sites a saddle joins, and the stability of each point in other directions, rest on that corrected potential. An exchange that DFT didn't follow can still end far below the adatom's lowest site.", "left_out": "The energies have no zero-point or thermal part, and no spin–orbit coupling. The cell is neutral, and the surface has no defects but those named."}, "known_errors": ["Against 87 measured barriers on flat faces, mostly of metals, r²SCAN+rVV10's median error is 26% (0.08 eV), more often too high than too low, which misses our mark of 20%. Between cases that share an adatom or a substrate and differ by over 0.1 eV, it has the right order in 169 of 186 pairs, with a mean error of 47% of the mean difference. The measurements have errors too, and those of different laboratories sometimes differ severalfold. On the 67 that all three have, the median errors are 25% in r²SCAN+rVV10, 26% in PBEsol and 19% in RPBE.", "Against 26 measured adsorption energies of metal atoms, nearly all on metals, r²SCAN+rVV10's median error is 26% (0.53 eV; always guessing the measured median gives 15%), and it binds too strongly in 21. That misses our mark of 10%.", "A harder search from other starts, begun on another potential, was made for 24 random cases of this sort. It changed none of 31 barriers by over 0.03 eV, and 2 more had a value in only one of the searches. Rearranged structures are only met by chance, and it met one over 0.1 eV below the usual search's lowest in 1 of those cases. In one its lowest site was 1.6 eV (20%) higher.", "In 15 random cases on flat metals, two more layers with a finer k-mesh and more vacuum changed barriers by a mean of 0.01 eV (2% of their mean size) and at most 0.03 eV, and adsorption energies by a mean of 0.04 eV (1% or less of their mean size) and at most 0.14 eV. In 1 case the larger cell gave no barrier. In one more the two cells' lowest sites were unlike structures, 2.8 eV apart.", "In 11 random cases on flat metals, a wider cell changed barriers by a mean of 0.01 eV (3% of their mean size) and at most 0.07 eV, and adsorption energies by a mean of 0.04 eV (1% of their mean size) and at most 0.11 eV. In one more the two cells' lowest sites were unlike structures, 1.1 eV apart."], "meanings": "An adsorption energy is from the clean slab and the free atom, and is negative where the atom binds. A barrier for hopping is the highest saddle on the lowest route that was found from the adatom's lowest site to a copy of it, less that site's energy. A structure counts as rearranged, and not as a site, if an atom of the slab has left its place, or if the adatom lies over 2 Å below where it would touch the slab from above (by covalent radii).", "doubts": ["Some of these results are doubtful; see the notes after them."], "energies_eV": {"barrier for hopping, in the easiest direction": {"PBEsol": 0.334, "r²SCAN+rVV10": 0.252, "RPBE": 0.269}, "adsorption energy": {"PBEsol": -5.128, "r²SCAN+rVV10": -4.079, "RPBE": -3.919}}, "agreement_between_methods": ["The barrier for hopping spans 0.082 eV among these 3 methods, or 29% of their mean size.", "The adsorption energy spans 1.209 eV among these 3 methods, or 28% of their mean size.", "They agree on the sign of each energy that more than one of them gives."], "rates_per_second": {"about": "At 25, 100, 250 and 400 °C, for crossing one copy of that saddle from the site that its barrier counts from, by transition-state theory with no tunnelling or recrossing. Every method takes PBEsol's prefactors, which treat the adatom alone, on a held slab, as a quantum harmonic oscillator. The prefactors haven't been checked against measurements, and an error of 0.1 eV in a barrier changes a rate 49-fold at 25 °C and 5.6-fold at 400 °C.", "hopping, in the easiest direction": {"prefactor": "3.3e12, 3.3e12, 3.2e12, 3.2e12 (from vibrations of 2.2, 4.4 and 8.4 THz at the site, and 3.9 and 6.4 THz across the saddle)", "PBEsol": "7.5e6, 1.0e8, 2.0e9, 1.0e10", "r²SCAN+rVV10": "1.8e8, 1.3e9, 1.2e10, 4.2e10", "RPBE": "9.4e7, 7.6e8, 8.3e9, 3.1e10", "fastest_over_slowest": "24, 13, 6.2, 4.1"}}, "routes_in_PBEsol": {"barrier for hopping, in the easiest direction": "Routes of this height span the whole plane. On the corrected potential one of them has 1 move, of 2.6 Å, and advances by (0.8, -2.4) Å."}, "sites_and_saddles_in_PBEsol": {"lowest site": {"place": "a long bridge (the lattice's own site)", "nearest_neighbours_A": "2 V at 2.12, 2 V at 2.54", "height_over_the_clean_slab's_outermost_atom_A": 1.51, "most_displaced_atom_of_the_slab": "V, by 0.09 Å", "adatom's_Bader_charge_e": -0.61, "adatom's_Hirshfeld_moment_muB": 0.0, "change_in_the_work_function_eV": -0.25, "atoms_around_the_adatom_A": "Fe 0.00 0.00 0.00; V -0.84 -1.19 -1.55; V 0.84 1.19 -1.55; V -1.72 1.22 -1.43; V 1.72 -1.22 -1.43; V 0.00 0.00 -3.57; V -3.44 -1.16 -1.49; V 0.05 -3.63 -1.49; V -0.05 3.63 -1.49; V 3.44 1.16 -1.49"}, "saddle of the hop": {"energy_over_the_lowest_site_eV": 0.334, "place": "a short bridge", "nearest_neighbours_A": "2 V at 2.09", "height_over_the_clean_slab's_outermost_atom_A": 1.55, "most_displaced_atom_of_the_slab": "V, by 0.17 Å", "adatom's_Bader_charge_e": -0.55, "adatom's_Hirshfeld_moment_muB": 0.61, "cell's_moment_muB": 0.36, "change_in_the_work_function_eV": -0.24, "adatom's_rough_share_of_the_motion_along_the_path": 0.92, "atoms_around_the_adatom_A": "Fe 0.00 0.00 0.00; V -1.36 0.04 -1.59; V 1.36 -0.04 -1.59; V 0.38 2.29 -1.45; V -0.38 -2.29 -1.45; V -2.18 2.46 -1.51; V 2.18 -2.46 -1.51; V -0.41 1.23 -3.56; V 0.42 -1.23 -3.56; V 2.94 2.41 -1.53; V -2.94 -2.41 -1.53"}}, "clean_surface": {"work_function_eV": {"PBEsol": 4.88, "r²SCAN+rVV10": 4.93, "RPBE": 4.61}, "top_layer's_d_band_centre_from_the_Fermi_level_eV": {"PBEsol": {"V": 0.76}}, "largest_Hirshfeld_moment_of_an_atom_muB": {"PBEsol": 0.0, "r²SCAN+rVV10": 1.69, "RPBE": 0.61}}, "free_atom": {"moment_muB": {"PBEsol": 4.0, "r²SCAN+rVV10": 4.0, "RPBE": 4.0}}, "notes_on_the_results": {"doubts": ["For the lowest site and saddle of the hop, the program warned in RPBE that it couldn't confirm the electronic state as the lowest.", "The methods give the adatom unlike spins at its lowest site, with 0.0 μB in PBEsol, 2.8 μB in r²SCAN+rVV10 and 1.8 μB in RPBE.", "The clean slab is magnetic in r²SCAN+rVV10 (up to 1.69 μB on an atom) and RPBE (up to 0.61 μB on an atom), but not in PBEsol. That magnetism may be an error of the functional, which its values then carry."]}, "run_times": ["r²SCAN+rVV10 relaxation of a bulk metal in the DFT code (1 atoms): 10 s on 8 vCPUs (AMD EPYC).", "r²SCAN+rVV10 relaxation of a clean slab (64 atoms): 3,314 s on 16 vCPUs (AMD EPYC).", "PBEsol relaxation of a bulk metal in the DFT code (1 atoms): 11 s on 8 vCPUs (AMD EPYC).", "PBEsol relaxation of a clean slab, 2 runs (64 atoms): 143 to 254 s each on 16 vCPUs (AMD EPYC).", "search for sites and paths on the learned potential PET-OMat-S v1.0.0 (65 atoms): 122 s on 8 vCPUs (Intel Xeon).", "PBEsol single points that steer the search in the DFT code, 2 runs (65 atoms): 13 to 15 s each on one H100.", "search for sites and paths on the learned potential PET-OMat-S v1.0.0, corrected to the DFT points so far, 2 runs (65 atoms): 105 to 540 s each on 8 vCPUs (AMD EPYC, Intel Xeon).", "PBEsol points that settle a minimum, and its search for lower states, in the DFT code (65 atoms): 46 s on one H100.", "PBEsol points that settle a saddle, and its search for lower states, in the DFT code (65 atoms): 45 s on one H100.", "PBEsol single point of a clean slab, with the search for lower states, in the DFT code (64 atoms): 211 s on 16 vCPUs (AMD EPYC).", "PBEsol states of a free atom in the DFT code (1 atoms): 20 s on 8 vCPUs (AMD EPYC).", "PBEsol single points for the adatom's vibrations in the DFT code, 2 runs (65 atoms): 19 to 32 s each on one H100.", "r²SCAN+rVV10 single point of a clean slab, with the search for lower states, in the DFT code (64 atoms): 36 s on one H100.", "r²SCAN+rVV10 states of a free atom in the DFT code (1 atoms): 74 s on 8 vCPUs (AMD EPYC).", "r²SCAN+rVV10 points that settle a minimum, and its search for lower states, in the DFT code (65 atoms): 82 s on one H100.", "r²SCAN+rVV10 points that settle a saddle, and its search for lower states, in the DFT code (65 atoms): 124 s on one H100.", "RPBE relaxation of a bulk metal in the DFT code (1 atoms): 10 s on 8 vCPUs (AMD EPYC).", "RPBE relaxation of a clean slab, 2 runs (64 atoms): 353 to 383 s each on 16 vCPUs (AMD EPYC).", "RPBE single point of a clean slab, with the search for lower states, in the DFT code (64 atoms): 347 s on 16 vCPUs (AMD EPYC).", "RPBE states of a free atom in the DFT code (1 atoms): 76 s on 8 vCPUs (AMD EPYC).", "RPBE points that settle a minimum, and its search for lower states, in the DFT code (65 atoms): 117 s on one H100.", "RPBE points that settle a saddle, and its search for lower states, in the DFT code (65 atoms): 117 s on one H100."]}